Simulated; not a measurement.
{"material": "Rh(111) on CaO(001) (rock salt structure)", "family": "metal films on oxides and halides", "design": {"metal": "Rh(111)", "substrate": "CaO(001)"}, "interface": "Rh(111) on CaO(001) (rock salt structure)", "metal_structure": "fcc", "model": "A clean film on a clean face, at 0 K. It is strained to a common cell with at least six of its atoms to a layer, and never to a smaller one or a multiple of that, even where the two lattices match, so it usually meets the face at many different sites. The work of adhesion is the work to part them, or twice the metal's surface energy if that is less. The contact angle follows from it by the Young–Dupré equation.", "method": "r²SCAN+rVV10 with PAW at 450 eV, in the DFT code. The learned potential PET-MAD searched for the face's reconstruction and the film's placing, and DFT relaxed the lowest that it found, with the ceramic's lower half held and the film's outer layers rigid. There is no dipole correction. Each material's crystal and surface energy, and an insulator's band edges, were calculated once beforehand, and aren't among this design's timed runs.", "check_against_measurements": {"summary": "The work of adhesion was compared with published wetting, mostly read at second hand (Harding 1970, Ogino 1973, Li 1992, Gladkikh 2015, and others). Nearly all is of liquid drops, whose works were divided by 0.78, the median ratio of the liquids' measured tensions to the calculated surface energies. On 46 pairs, changes were 0.73 J/m² off, against 0.84 for predicting none, but changes of substrate alone were no better than predicting none, and Fe, Co and Ni on silica came out about 1 J/m² too low. So the least change is supported only for a change of metal. A single contact angle, fitted to all pairs, does better, at 0.60. Pairs that reacted in the laboratory were left out, though some are allowed here, such as Ti on MgO. The angle was not scored, and the height and the barrier are unchecked. Three pairs that were found later, on Y₂O₃ and BaTiO₃, were missed by 0.4 to 0.6 J/m², and leave those figures nearly as they are. Only 16 of the listed crystals were compared, so the rest are unchecked, as are films of Sb, Bi and compounds.", "properties": {"work of adhesion": {"bar": "missed, with an error in a change of 0.73 J/m² where at most 0.45 was allowed, and 73% of signs right where 80% were needed", "least_change_taken_as_resolved": "0.8 J/m²"}}, "failed": {"a work of adhesion's change between two substrates": "an error in a change of 0.68 J/m², against a bar of 0.45 and 0.60 for predicting no change"}}, "work_of_adhesion_J_per_m2": 1.17, "work_to_part_J_per_m2": 1.17, "work_to_part_before_sides_relax_J_per_m2": 1.49, "work_to_part_by_PET_MAD_J_per_m2": 0.85, "given_back_as_sides_relax_J_per_m2": {"film": 0.27, "ceramic": 0.05}, "contact_angle_degrees": 124, "metal_surface_energy_J_per_m2": 2.67, "ceramic_surface_energy_mean_of_both_faces_J_per_m2": 0.93, "first_layer_above_highest_ceramic_atom_angstrom": 2.51, "first_layer_to_nearest_ceramic_atom": {"Rh–Ca": {"least_angstrom": 2.76, "mean_angstrom": 2.96, "film_atoms": 9, "film_atoms_near_the_least": 8, "near_means_within_angstrom": 0.35}, "Rh–O": {"least_angstrom": 2.26, "mean_angstrom": 2.92, "film_atoms": 9, "film_atoms_near_the_least": 3, "near_means_within_angstrom": 0.35}}, "in_the_top_angstrom_of_a_cell_of_the_bare_face": "1 Ca and 1 O", "area_angstrom2": 57.1, "film_principal_strains": [0.0302, -0.0087], "angle_as_laid_between_film_shortest_in_plane_bond_and_face_shortest_repeat_degrees": 15.9, "k_mesh": [5, 2, 1], "electron_barrier_with_HSE06_edges_eV": 2.78, "ceramic_HSE06_gap_on_its_mesh_eV": 5.31, "barrier_range_over_the_middle_atoms_eV": 0.49, "barrier_definition": "The bulk's HSE06 conduction edge, lined up on the electrostatic potential at the slab's middle atoms, less the slab's r²SCAN+rVV10 Fermi level. The range is the span of those atoms' line-ups. That span is between single sites of a thin, relaxed slab, and isn't the mean's error. In 173 test designs the innermost atoms alone moved the mean by at most about 0.25 eV.", "bulk_HSE06_and_r2SCAN_edges_seconds_on_16_CPUs": 8, "structure_relaxed_by_PET_MAD": {"cell_angstrom": [[3.38, 3.38, 0.0], [-6.76, 10.139, 0.0], [0.0, 0.0, 27.316]], "elements": ["Ca", "Ca", "Ca", "Ca", "Ca", "O", "O", "O", "O", "O", "Ca", "Ca", "Ca", "Ca", "Ca", "O", "O", "O", "O", "O", "Ca", "Ca", "Ca", "Ca", "Ca", "O", "O", "O", "O", "O", "Ca", "Ca", "Ca", "Ca", "Ca", "O", "O", "O", "O", "O", "Rh", "Rh", "Rh", "Rh", "Rh", "Rh", "Rh", "Rh", "Rh", "Rh", "Rh", "Rh", "Rh", "Rh", "Rh", "Rh", "Rh", "Rh", "Rh", "Rh", "Rh", "Rh", "Rh", "Rh", "Rh", "Rh", "Rh", "Rh", "Rh", "Rh", "Rh", "Rh", "Rh", "Rh", "Rh", "Rh"], "positions_angstrom": [[-1.69, 8.449, 5.5], [-5.07, 8.449, 5.5], [-5.07, 11.829, 5.5], [1.69, 5.069, 5.5], [-1.69, 5.069, 5.5], [-3.38, 10.139, 5.522], [-3.38, 13.518, 5.522], [0.0, 3.379, 5.522], [-0.0, 6.759, 5.522], [-3.38, 6.759, 5.522], [-3.38, 6.76, 7.859], [-3.38, 10.139, 7.859], [0.0, 0.0, 7.859], [0.0, 3.38, 7.859], [0.0, 6.76, 7.859], [-1.69, 8.45, 7.859], [-5.07, 8.45, 7.859], [1.69, 1.69, 7.859], [1.69, 5.07, 7.859], [-1.69, 5.07, 7.859], [-1.69, 8.45, 10.276], [-5.068, 8.448, 10.273], [1.688, 1.693, 10.253], [1.691, 5.07, 10.265], [-1.686, 5.067, 10.25], [-3.363, 10.124, 10.286], [3.384, 3.38, 10.282], [0.001, 3.381, 10.26], [0.001, 6.763, 10.28], [-3.398, 6.779, 10.285], [-3.35, 6.73, 12.68], [-3.404, 10.163, 12.682], [-6.756, 10.135, 12.699], [0.003, 3.382, 12.661], [-0.004, 6.764, 12.696], [-1.729, 8.491, 12.758], [-5.025, 8.408, 12.777], [-5.079, 11.853, 12.515], [1.691, 5.072, 12.774], [-1.664, 5.059, 12.513], [-2.004, 8.777, 15.053], [0.584, 9.587, 15.416], [-0.149, 6.966, 15.467], [-3.946, 10.74, 15.413], [-1.372, 11.532, 15.027], [-5.795, 12.563, 15.336], [-3.182, 13.381, 15.468], [-4.349, 17.876, 15.334], [-5.055, 15.23, 14.95], [-1.001, 9.947, 17.401], [-1.728, 7.329, 17.504], [0.917, 8.071, 17.542], [-2.828, 11.808, 17.505], [-3.59, 9.156, 17.398], [-4.743, 13.71, 17.483], [-2.085, 14.453, 17.542], [-6.587, 15.553, 17.484], [-3.981, 16.314, 17.403], [0.144, 11.051, 19.629], [-0.607, 8.422, 19.629], [-1.358, 5.793, 19.629], [-1.734, 12.928, 19.629], [-2.485, 10.3, 19.629], [-3.612, 14.806, 19.629], [-4.363, 12.177, 19.629], [-5.489, 16.684, 19.629], [-6.24, 14.055, 19.629], [-2.11, 8.797, 21.816], [0.519, 9.548, 21.816], [-0.232, 6.92, 21.816], [-3.987, 10.675, 21.816], [-1.358, 11.426, 21.816], [-5.865, 12.553, 21.816], [-3.236, 13.304, 21.816], [-4.363, 17.81, 21.816], [-5.114, 15.182, 21.816]]}, "structure_relaxed_by_DFT": {"cell_angstrom": [[3.38, 3.38, 0.0], [-6.76, 10.139, 0.0], [0.0, 0.0, 27.316]], "elements": ["Ca", "Ca", "Ca", "Ca", "Ca", "O", "O", "O", "O", "O", "Ca", "Ca", "Ca", "Ca", "Ca", "O", "O", "O", "O", "O", "Ca", "Ca", "Ca", "Ca", "Ca", "O", "O", "O", "O", "O", "Ca", "Ca", "Ca", "Ca", "Ca", "O", "O", "O", "O", "O", "Rh", "Rh", "Rh", "Rh", "Rh", "Rh", "Rh", "Rh", "Rh", "Rh", "Rh", "Rh", "Rh", "Rh", "Rh", "Rh", "Rh", "Rh", "Rh", "Rh", "Rh", "Rh", "Rh", "Rh", "Rh", "Rh", "Rh", "Rh", "Rh", "Rh", "Rh", "Rh", "Rh", "Rh", "Rh", "Rh"], "positions_angstrom": [[-1.69, 8.449, 5.5], [-5.07, 8.449, 5.5], [-5.07, 11.829, 5.5], [1.69, 5.069, 5.5], [-1.69, 5.069, 5.5], [-3.38, 10.139, 5.522], [-3.38, 13.518, 5.522], [0.0, 3.379, 5.522], [0.0, 6.759, 5.522], [-3.38, 6.759, 5.522], [-3.38, 6.76, 7.859], [-3.38, 10.139, 7.859], [0.0, 0.0, 7.859], [0.0, 3.38, 7.859], [0.0, 6.76, 7.859], [-1.69, 8.45, 7.859], [-5.07, 8.45, 7.859], [1.69, 1.69, 7.859], [1.69, 5.07, 7.859], [-1.69, 5.07, 7.859], [-1.693, 8.451, 10.261], [-5.068, 8.446, 10.26], [1.688, 1.69, 10.235], [1.69, 5.069, 10.248], [-1.689, 5.067, 10.235], [-3.372, 10.13, 10.275], [3.382, 3.376, 10.269], [-0.0, 3.379, 10.25], [-0.001, 6.76, 10.268], [-3.39, 6.768, 10.275], [-3.362, 6.738, 12.647], [-3.398, 10.154, 12.646], [-6.76, 10.136, 12.645], [-0.0, 3.378, 12.616], [-0.005, 6.761, 12.643], [-1.73, 8.489, 12.7], [-5.031, 8.408, 12.715], [-5.091, 11.851, 12.519], [1.688, 5.07, 12.719], [-1.665, 5.045, 12.523], [-2.02, 8.787, 15.066], [0.577, 9.582, 15.35], [-0.165, 6.964, 15.389], [-3.958, 10.74, 15.343], [-1.37, 11.523, 15.042], [-5.796, 12.569, 15.255], [-3.191, 13.374, 15.391], [-4.35, 17.884, 15.246], [-5.069, 15.225, 14.979], [-0.98, 9.949, 17.362], [-1.72, 7.321, 17.442], [0.919, 8.067, 17.478], [-2.83, 11.809, 17.438], [-3.582, 9.171, 17.351], [-4.732, 13.706, 17.42], [-2.083, 14.451, 17.48], [-6.586, 15.557, 17.415], [-3.973, 16.32, 17.353], [0.149, 11.049, 19.55], [-0.602, 8.42, 19.55], [-1.353, 5.791, 19.55], [-1.728, 12.926, 19.55], [-2.48, 10.298, 19.55], [-3.606, 14.804, 19.55], [-4.357, 12.175, 19.55], [-5.484, 16.682, 19.55], [-6.235, 14.053, 19.55], [-2.104, 8.796, 21.738], [0.525, 9.547, 21.738], [-0.226, 6.918, 21.738], [-3.982, 10.673, 21.738], [-1.353, 11.424, 21.738], [-5.859, 12.551, 21.738], [-3.231, 13.302, 21.738], [-4.357, 17.808, 21.738], [-5.108, 15.18, 21.738]]}, "run_times": ["search of a film's placings with PET-MAD (76 atoms): 37 s on 16 vCPUs (AMD EPYC).", "r²SCAN+rVV10 relaxation of a slab, 5 runs (36 to 76 atoms): 28 to 124 s each on 16 vCPUs (AMD EPYC).", "r²SCAN+rVV10 levels of a slab (76 atoms): 44 s on 16 vCPUs (AMD EPYC)."]}